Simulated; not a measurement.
{"formula": "AgVCl5", "space_group": "C2/c", "property": "band gap", "method": {"name": "HSE06, without phonons or spin–orbit coupling", "program": "dft", "known_error": "In our tests on 44 magnetic insulators of 3d metals, HSE06 missed the measured gap, mostly an edge of absorption, by 0.7 eV on average, and was usually too wide."}, "notes": ["The least direct gap is taken within one spin.", "HSE06's band edges were sought on its k-mesh, at points where the ground state's bands lie at or near their edges, and where its own levels pointed to a narrower gap. So a place that symmetry doesn't fix is usually taken from those bands, and is only rough.", "HSE06 can hold up moments and open a false gap in a compound that is really a metal, as many with one d electron or a mixed valence are.", "Coordinates of k are in the reciprocal axes of the conventional cell.", "The remaining notes are on the crystal's structure and ground state.", "r²SCAN+U+rVV10 can choose the wrong magnetic order, or give one to a crystal that really has none.", "A U can give moments to a compound with one d electron that really has none, as it does the metal SrVO₃, and VO₂, whose ions really pair."], "caution": "The crystal's structure or ground state is in some doubt; see the notes after the results.", "structure": {"cell": {"a": 9.352, "b": 16.455, "c": 6.088, "beta": 120.06}, "sites": [["Ag", "4a", 0, 0, 0], ["V", "4e", 0, 0.3554, 0.25], ["Cl", "4e", 0, 0.8893, 0.25], ["Cl", "8f", 0.1335, 0.2823, 0.126], ["Cl", "8f", 0.1792, 0.432, 0.5491]], "relaxed_in": "r²SCAN+U+rVV10 (U = 1 eV on V)", "starting_structure": "a calculated one from the Alexandria database"}, "values": {"band_gap_eV": 1.63, "gap_type": "indirect", "valence_top_at": "near k = (0.33, 0, 0)", "conduction_bottom_at": "zone-boundary point k = (0, 1, 0)", "least_direct_gap_eV": 1.68, "least_direct_gap_at": "Γ", "sizes_of_the_largest_moments_within_atomic_spheres_μB": {"V": 0.88}}, "ground_state": {"method": "r²SCAN+U+rVV10", "program": "dft", "energy_above_hull_meV_per_atom": 97, "band_gap_eV": 0.59, "magnetic_order": "ferromagnetic", "kind_of_order_is_decided_in_this_method": false}, "notes_on_the_results": {"notes": ["Both edges belong to the majority spin.", "The remaining notes are on the crystal's structure and ground state.", "The crystal's relaxation moved far from the starting structure.", "The magnetic order is undecided, since the lowest states are too close to rank with confidence.", "The gap depends on the order: in r²SCAN+U+rVV10 and on the same k-points, another state, with opposed spins and no net moment, has a gap that is 0.09 eV wider."]}, "run_times": {"this_property": ["HSE06 single point with band energies (14 atoms, 24 k-points, bands at 6 k-points, spin-polarised): 35 s on 16 vCPUs (AMD EPYC)."]}}